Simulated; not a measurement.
{"formula": "CaScMg2Pd4", "space_group": "R-3m", "property": "plasma frequency and Fermi velocity", "method": {"name": "r²SCAN", "program": "The DFT code and BoltzTraP2 26.3.1", "known_error": "In our tests on 28 metals, its plasma frequencies missed the measured ones by 13% in the median and were mostly too high, most of all in the magnets Fe and FeSn, at 1.7 and 2.6 times the measured."}, "notes": ["BoltzTraP2 interpolated the bands from 1030 irreducible k-points. The sums over the Fermi surface are at 300 K, without spin–orbit coupling. The plasma frequency is Drude's, unscreened. All electrons are taken to have one mean free path λ, which isn't calculated. Correlations that make electrons heavier are left out."], "structure": {"cell": {"a": 4.622, "c": 23.192}, "sites": [["Ca", "3a", 0, 0, 0], ["Sc", "3b", 0, 0, 0.5], ["Mg", "6c", 0, 0, 0.2479], ["Pd", "6c", 0, 0, 0.1289], ["Pd", "6c", 0, 0, 0.384]], "relaxed_in": "r²SCAN", "starting_structure": "a calculated one from the Alexandria database"}, "values": {"plasma_frequency_eV": 5.69, "rms_fermi_velocity_1e5_m_per_s": 7.33, "resistivity_times_mean_free_path_1e-16_ohm_m2": 11.4, "lowest_plasma_frequency_eV": 5.19, "highest_plasma_frequency_eV": 5.92, "resistivity_times_mean_free_path_along_best_axis_1e-16_ohm_m2": 10.6, "resistivity_times_mean_free_path_along_worst_axis_1e-16_ohm_m2": 13.4}, "ground_state": {"method": "r²SCAN", "program": "dft", "energy_above_hull_meV_per_atom": 40, "magnetic_order": "none"}, "notes_on_the_results": {"notes": ["The plasma frequency is 5.92 eV in the ab plane and 5.19 along c, with a root mean square of 5.69. On their own k-mesh, these sums have 0.41 states per eV and atom at the Fermi level.", "The resistivity times λ is 10.6 × 10⁻¹⁶ Ω m² in the ab plane and 13.4 along c, with a harmonic mean of 11.4."]}, "run_times": {"this_property": ["r²SCAN single point with band energies, 2 runs (8 atoms, 392 k-points): 25 s (bands at 58 k-points) and 38 s (bands at 144 k-points) on 4 vCPUs (Intel Xeon).", "r²SCAN single point with band energies, 5 runs (8 atoms, 392 k-points): from 9 s (bands at 320 k-points) to 37 s (bands at 1,030 k-points) on 16 vCPUs, summing to 89 s.", "BoltzTraP2, band interpolation and Boltzmann transport, 4 runs (8 atoms, 4 bands): from 6 s (58 irreducible k-points) to 11 s (1,030 irreducible k-points) on 4 vCPUs (AMD EPYC), summing to 30 s.", "Together these used 30 vCPU-minutes."]}}